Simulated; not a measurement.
{"material": "amorphous Si₅₃La₂₉Al₁₈ oxide", "family": "silicate, aluminate and oxynitride glasses", "design": {"Al": 18, "Mg": 0, "Sr": 0, "La": 29, "Y": 0, "Sc": 0, "Ta": 0, "Ti": 0, "nitrogen": 0}, "nominal_atomic_percent": {"Si": 19.17, "La": 10.49, "Al": 6.51, "O": 63.83}, "method": "A learned potential (a NEP fitted to r²SCAN) cooled 16 melts of about 400 atoms from 3730 K at 7 K/ps in LAMMPS. Anions were kept from pairing in the melts, and any percentage of N in the name is of the anions. The densities and neighbours are the potential's, at 300 K, over the 16 that stayed amorphous. The mean coordination counts the anions around a cation, which lie within 2.4 Å of Al, 3.2 Å of La and 2.1 Å of Si. The neighbours are counted in the same way. The rest are means over small cells, which the potential quenched faster. r²SCAN in the DFT code relaxed the atoms without spin, in a cell whose volume the potential had set, and HSE06 was run on the result. A gap lies between a cell's highest filled and lowest empty levels at Γ, so tail and defect states count. The formation energy is from the elements' crystals and O₂ and N₂ molecules, with no correction. The quench is many orders of magnitude faster than any real melt's, and the glass has no hydrogen or pores, so a deposited film may be denser or lighter. This composition may crystallise or unmix when it is really melted.", "check_against_measurements": {"summary": "This method's density was compared with 56 measurements on bulk silicate, aluminate and oxynitride glasses, of which 23 were new after the potential's last refit. It was 4% low on average and 11% low at worst, in the only glass with Ta, and a change between two glasses was off by 3.7% (root mean square). Only one glass had Ti, and every one with nitrogen also had Mg, Sr, Sc, Y or La. The number density is the same quantity over the known mean mass, so it has the same errors. No deposited film was compared, and nor was any gap, formation energy or coordination number.", "properties": {"density": {"bar": "met", "least_change_taken_as_resolved": "8%"}, "number density": {"bar": "met", "least_change_taken_as_resolved": "8%"}}}, "density_g_per_cm3": {"mean": 3.652, "standard_error": 0.007}, "atoms_per_nm3": {"mean": 68.89, "standard_error": 0.133}, "mean_coordination": {"mean": 4.924, "standard_error": 0.008}, "formation_energy_ev_per_atom": {"mean": -3.196, "standard_error": 0.007}, "r2scan_gap_ev": {"mean": 4.428, "standard_error": 0.073}, "hse06_gap_ev": {"mean": 5.599, "standard_error": 0.076}, "each_glass_density_g_per_cm3": [3.62, 3.657, 3.638, 3.651, 3.635, 3.663, 3.646, 3.686, 3.623, 3.691, 3.63, 3.649, 3.609, 3.669, 3.657, 3.711], "neighbours": {"Al": {"O": {"number": 4.108, "distance_angstrom": 1.776}}, "La": {"O": {"number": 7.119, "distance_angstrom": 2.585}}, "Si": {"O": {"number": 4.0, "distance_angstrom": 1.632}}}, "small_cells": {"asked": 6, "relaxed": 6, "with_hse06": 6, "whose_relaxation_ended_early": 0, "with_crystalline_order": 0}, "run_times": ["a learned potential's quench at 7 K/ps in LAMMPS, 4 melts to a run, 4 runs (398 to 401 atoms): 4,823 to 4,955 s each on 4 vCPUs (AMD EPYC).", "a learned potential's quench of 6 small cells in LAMMPS (80 atoms): 303 s on 4 vCPUs (AMD EPYC).", "r²SCAN relaxation, 6 runs (80 to 83 atoms): 30 to 73 s each on 16 vCPUs (AMD EPYC).", "r²SCAN single point, 6 runs (80 to 83 atoms): 6 to 11 s each on 16 vCPUs (AMD EPYC, Intel Xeon).", "HSE06 single point, 6 runs (80 to 83 atoms): 14 to 23 s each on 16 vCPUs (AMD EPYC)."]}